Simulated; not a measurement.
{"formula": "La2Co4Ge3Sb", "space_group": "P4mm", "property": "magnetic ground state among collinear orders", "method": {"name": "r²SCAN", "program": "dft", "known_error": "On metals of V to Ni other than oxides and halides in our tests, it told rightly whether a magnet has a net moment or is an antiferromagnet in 82 of 96, made strong magnets' net moments 14% too large on average, and gave moments to 13 of 22 that have no magnetic order. Its competing phases and elements may have used any of our builds. Put on one zero, their energies agreed within 0.13 meV per atom in nine of ten, but about one magnetic run in fifty ended in another state."}, "notes": ["The moments are spins alone, and a site's is that within a sphere whose radius is about 0.4 of its atom's shortest bond.", "A label such as Co1 counts that element's sites, in the structure's order.", "The values with spin–orbit coupling rest on a further run, with no atom moved and the spins started along c. All the others leave it out.", "r²SCAN puts the magnetic metals Cr, Fe and Co too low in energy beside many of their compounds, so one that has been made can seem unstable, most of all where that element is among its competing phases.", "Plain r²SCAN's moments in the antiferromagnetic metals that we tested were about right where the measured ones are large, but 1 to 2 μB too high where those are about 2 μB or less. Plain r²SCAN also gives moments, small or large, to many metals that have no magnetic order."], "caution": "Some of these results are doubtful; see the notes after them.", "values": {"magnetic_order": "antiferromagnetic", "kind_of_order_is_decided_in_this_method": true, "net_moment_μB_per_formula_unit": 0.0, "site_moments_μB": {"Co1": [1.18, -1.18], "Co2": [1.2, -1.2]}, "with_spin_orbit": {"sizes_of_spin_moments_μB": {"Co": 1.19}}, "without_it_on_the_same_k_points": {"sizes_of_spin_moments_μB": {"Co": 1.2}}, "list_of_orders": [{"order": "parallel spins", "energy_meV_per_magnetic_atom": 0}, {"order": "spins opposed in none of the Co1–Co1 pairs at 2.98 Å, none of the Co1–Co2 pairs at 4.91 Å and all at 5.24 Å", "energy_meV_per_magnetic_atom": 6.6}, {"order": "spins opposed in none of the Co1–Co1 pairs at 2.98 Å, all of the Co1–Co2 pairs at 4.91 Å and none at 5.24 Å (1.0 μB on Co)", "energy_meV_per_magnetic_atom": 6.7}, {"order": "the ground state's order (spins opposed in half of the Co1–Co1 pairs at 2.98 Å, all of the Co1–Co2 pairs at 4.91 Å and all at 5.24 Å)", "energy_meV_per_magnetic_atom": 17.5}, {"order": "spins opposed in all of the Co1–Co1 pairs at 2.98 Å, half of the Co1–Co2 pairs at 4.91 Å and half at 5.24 Å", "energy_meV_per_magnetic_atom": 47}]}, "structure": {"cell": {"a": 4.194, "c": 10.334}, "sites": [["La", "1a", 0, 0, 0], ["La", "1b", 0.5, 0.5, 0.4836], ["Co", "2c", 0.5, 0, 0.2395], ["Co", "2c", 0.5, 0, 0.7208], ["Ge", "1a", 0, 0, 0.3487], ["Ge", "1a", 0, 0, 0.6141], ["Ge", "1b", 0.5, 0.5, 0.1358], ["Sb", "1b", 0.5, 0.5, 0.853]], "relaxed_in": "r²SCAN", "starting_structure": "a calculated one, made by putting other elements into a structure from the Materials Project or the Crystallography Open Database and relaxing it with the learned potential PET-OMat"}, "ground_state": {"method": "r²SCAN", "program": "dft", "energy_above_hull_meV_per_atom": 74}, "notes_on_the_results": {"notes": ["By their coarse meshes of k-points, the list's energies can be several meV off.", "Spins are opposed in half of the Co1–Co1 pairs at 2.97 Å and in half of the Co2–Co2 pairs at 2.97 Å.", "This is the lowest state found from 16 collinear starts. The list's distances and energies, per Co, are from rougher runs with fewer k-points, on the structure relaxed from parallel spins. With the two compared states relaxed and with the full k-points, this state lies 4.3 meV per Co below parallel spins. The list leaves out further states, from +9.0 up.", "In its magnetic order, a distortion strains the crystal by up to 1.3%, which is averaged out in the structure that is given."]}}